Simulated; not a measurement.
{"material": "P4₂/mnm RuO₂(100) on P2₁/m TaSe₃(001)", "family": "joints between two conductors", "design": {"substrate": "TaSe3", "film": "RuO2", "fit": 1}, "method": "One abrupt interface between two stoichiometric slabs in vacuum, at 0 K, with the film strained to the substrate. Indices are on the axes of each space group's standard setting. Each crystal was relaxed beforehand in r²SCAN+rVV10 in VASP. The learned potential PET-MAD ranked its faces and endings, and with D3 chose the arrangement, and but for magnetic metals and some other magnets set the film's thinning and inner displacements and each slab's far face, which DFT holds as they are. r²SCAN+rVV10 in our DFT code (PAW, 480 eV, dipole correction) relaxed up to 6 Å on each side of the interface, and the same atoms of each slab alone, for up to three pairs of endings. The values are those of the pair with the highest work of separation less the cost of its two cuts, which is the potential's less what the bare slabs gain in DFT.", "check_against_measurements": {"summary": "The works were compared with published values for 30 pairs. The 6 pairs of solid elements, whose values rest on estimated surface energies, were 0.27 J/m² off (root mean square), but the 24 of a metal on a carbide, nitride or boride, mostly measured as liquid drops and then raised by 28% (the median by which the solid metals' calculated surface energies exceed their liquids' measured surface tensions), were 1.3 J/m² too high on average, and their differences hardly beat predicting none (1.15 against 1.26 J/m²). The work functions of 41 faces, nearly all of elements, were 0.31 eV off, and 0.11 eV too low on average. Works between other compounds, and the distance, are unchecked. About a fifth of the library was added after this comparison: most of its magnets, ordered alloys and semimetals, every crystal of over 24 atoms, and those with Pr, Nd or a noble gas.", "properties": {"work of separation": {"bar": "missed, with an error in a change of 1.18 J/m², against a bar of 0.45 and 1.44 for predicting no change", "least_change_taken_as_resolved": "1.45 J/m²"}, "contact potential": {"bar": "missed, with an error in a change of 0.41 eV, against a bar of 0.30 and 0.82 for predicting no change", "least_change_taken_as_resolved": "0.45 eV"}}}, "warnings": ["Nothing tests how far the two crystals would react in time, or whether this interface could be grown. Other faces, endings or oxygen contents can give very different values."], "substrate": {"formula": "TaSe3", "space_group": "P2_1/m", "lattice_lengths_A": [9.876, 3.516, 10.539], "face": "(001)", "cells_in_the_ending": 1, "outer_planes_before_relaxing": "Se, Se₂ at 0.6 Å, Ta at 1.1 Å, Ta at 2.5 Å", "on_the_relaxed_bare_face": "each element's outermost atom lies at a depth of 0.0 Å for Se and 1.4 Å for Ta", "bare_work_function_eV": 5.6}, "film": {"formula": "RuO2", "space_group": "P4_2/mnm", "lattice_lengths_A": [4.469, 4.469, 3.11], "face": "(100)", "cells_in_the_ending": 1, "outer_planes_before_relaxing": "O, Ru at 0.9 Å, O at 1.7 Å, O at 2.2 Å", "on_the_relaxed_bare_face": "each element's outermost atom lies at a depth of 0.0 Å for O and 1.0 Å for Ru", "note": "The lattice lengths are the unstrained crystal's, and the bare levels the strained film's.", "bare_work_function_eV": 5.81}, "fit": "8 cells of RuO₂(100) on 3 of TaSe₃(001), with [011] along [1-10], in 104.2 Å² and 240 atoms; the film is strained by −2.5% and −3.9% in the plane and +4.4% along its normal", "values": {"work_of_separation_J_per_m2": 0.44, "shortest_distance_across_A": 1.89, "contact_potential_eV": 0.21}, "standard_errors": {}, "definitions": {"work_of_separation_J_per_m2": "The energy to part the interface into two relaxed slabs, with the film still strained.", "shortest_distance_across_A": "The shortest distance between an atom of the substrate and one of the film.", "contact_potential_eV": "The film's work function less the substrate's, on the bare faces that join."}, "search": ["the learned potential PET-MAD, with D3's dispersion, relaxed 32 placings, and has a work of separation of 0.43 J/m² for this one", "TaSe₃ ends, before relaxing and in one cell of its face, in Se, Se₂ at 0.6 Å, Ta at 1.1 Å, Ta at 2.5 Å", "RuO₂ ends, before relaxing and in one cell of its face, in O, Ru at 0.9 Å, O at 1.7 Å, O at 2.2 Å"], "other_endings": [], "bonding": "shortest distance across 1.89 Å (O–Se, the film's atom first); contacts within 1.17 times their covalent radii and 0.7 Å of both atoms' shortest: O–Se 1.9 per nm² at 1.89–1.91 Å, O–Ta 1.0 per nm² at 2.02 Å, Ru–Se 1.0 per nm² at 2.56 Å", "structure": {"cell_A": [[3.516, 9.876, 0.0], [-10.548, 0.0, 0.0], [0.0, 0.0, 48.0]], "symbols": "Se Se Se Ta Ta Se Se Se Se Se Se Ta Ta Se Se Se Se Se Se Ta Ta Se Se Se Se Se Se Ta Ta Se Se Se Se Se Se Ta Ta Se Se Se Se Se Se Ta Ta Se Se Se Se Se Se Ta Ta Se Se Se Se Se Se Ta Ta Se Se Se Se Se Se Ta Ta Se Se Se Se Se Se Ta Ta Se Se Se Se Se Se Ta Ta Se Se Se Se Se Se Ta Ta Se Se Se O Ru O O Ru O O Ru O O Ru O O Ru O O Ru O O Ru O O Ru O O Ru O O Ru O O Ru O O Ru O O Ru O O Ru O O Ru O O Ru O O Ru O O Ru O O Ru O O Ru O O Ru O O Ru O O Ru O O Ru O O Ru O O Ru O O Ru O O Ru O O Ru O O Ru O O Ru O O Ru O O Ru O O Ru O O Ru O O Ru O O Ru O O Ru O O Ru O O Ru O O Ru O O Ru O O Ru O O Ru O O Ru O O Ru O O Ru O O Ru O", "substrate_atoms": 96, "positions_from_the_learned_potential_A": [[-4.4, 9.42, 6.98], [-4.4, 6.3, 7.67], [-6.16, 3.51, 7.92], [-6.16, 8.17, 8.38], [-4.4, 4.4, 9.65], [-4.4, 9.16, 10.06], [-6.15, 2.49, 10.2], [-6.15, 6.25, 10.37], [-4.39, 4.48, 12.41], [-4.39, 8.24, 12.51], [-6.15, 1.61, 12.78], [-6.15, 6.35, 13.11], [-4.39, 2.58, 14.49], [-4.39, 7.17, 14.85], [-6.15, 4.47, 15.1], [-6.15, 0.93, 15.57], [-4.39, 2.91, 17.3], [-4.39, 9.25, 17.77], [-6.15, 6.55, 18.02], [-6.15, 1.26, 18.38], [-4.39, 7.37, 19.76], [-4.39, 2.24, 20.09], [-6.15, 5.48, 20.36], [-6.15, 9.24, 20.46], [-4.39, 7.46, 22.47], [-4.4, 1.32, 22.74], [-6.18, 4.52, 22.84], [-6.16, 9.33, 23.17], [-4.48, 5.56, 24.46], [-4.42, 0.34, 24.99], [-6.16, 7.45, 25.12], [-6.16, 4.3, 26.01], [-0.88, 9.42, 6.98], [-0.88, 6.3, 7.67], [-2.64, 3.51, 7.92], [-2.64, 8.17, 8.38], [-0.88, 4.4, 9.65], [-0.88, 9.16, 10.06], [-2.63, 2.49, 10.2], [-2.64, 6.25, 10.37], [-0.88, 4.48, 12.41], [-0.88, 8.24, 12.51], [-2.64, 1.61, 12.78], [-2.64, 6.35, 13.11], [-0.88, 2.58, 14.49], [-0.88, 7.17, 14.85], [-2.64, 4.47, 15.1], [-2.64, 0.93, 15.57], [-0.88, 2.91, 17.3], [-0.88, 9.25, 17.77], [-2.64, 6.55, 18.02], [-2.64, 1.26, 18.38], [-0.88, 7.37, 19.76], [-0.88, 2.24, 20.09], [-2.64, 5.48, 20.36], [-2.64, 9.24, 20.46], [-0.87, 7.46, 22.62], [-0.89, 1.36, 22.63], [-2.53, 4.56, 23.07], [-2.67, 9.3, 23.25], [-0.83, 5.69, 24.87], [-0.84, 0.43, 24.91], [-2.8, 7.41, 25.25], [-2.89, 4.0, 25.71], [2.63, 9.42, 6.98], [-7.92, 6.3, 7.67], [0.88, 3.51, 7.92], [0.88, 8.17, 8.38], [-7.91, 4.4, 9.65], [2.64, 9.16, 10.06], [0.88, 2.49, 10.2], [0.88, 6.25, 10.37], [-7.91, 4.48, 12.41], [2.64, 8.24, 12.51], [-9.67, 1.61, 12.78], [0.88, 6.35, 13.11], [-7.91, 2.58, 14.49], [-7.91, 7.17, 14.85], [0.88, 4.47, 15.1], [-9.67, 0.93, 15.57], [-7.91, 2.91, 17.3], [2.64, 9.25, 17.77], [0.88, 6.55, 18.02], [-9.67, 1.26, 18.38], [-7.91, 7.37, 19.76], [-7.91, 2.24, 20.09], [0.88, 5.48, 20.36], [0.88, 9.24, 20.46], [2.63, 7.48, 22.48], [-7.91, 1.35, 22.62], [0.79, 4.6, 23.03], [0.91, 9.32, 23.25], [-7.85, 5.6, 24.48], [-7.94, 0.35, 24.92], [1.04, 7.5, 25.3], [1.09, 3.9, 25.58], [-1.15, 4.02, 41.02], [-2.53, 4.9, 40.09], [-2.47, 3.09, 39.25], [-1.58, 5.56, 38.61], [0.04, 4.85, 37.76], [-3.62, 4.14, 36.89], [-0.98, 4.14, 36.28], [-2.58, 4.86, 35.42], [-2.41, 3.12, 34.53], [-1.53, 5.59, 33.97], [0.06, 4.86, 33.08], [-3.64, 4.12, 32.25], [-1.01, 4.14, 31.63], [-2.66, 4.83, 30.79], [-2.48, 3.07, 29.94], [-1.69, 5.54, 29.29], [-0.08, 4.94, 28.46], [-3.44, 4.14, 27.54], [0.61, 8.96, 41.02], [-0.78, 9.84, 40.09], [-0.71, 8.03, 39.25], [-3.33, 0.63, 38.61], [1.8, 9.79, 37.76], [-1.86, 9.08, 36.89], [0.78, 9.08, 36.28], [-0.83, 9.8, 35.42], [-0.65, 8.06, 34.53], [-3.29, 0.65, 33.97], [1.81, 9.79, 33.09], [-1.85, 9.07, 32.22], [0.78, 9.05, 31.62], [-0.81, 9.77, 30.73], [-0.71, 7.99, 29.86], [-3.28, 0.56, 29.24], [1.98, 9.76, 28.43], [-1.95, 8.98, 27.54], [-2.91, 6.49, 41.02], [-4.29, 7.37, 40.09], [-4.22, 5.56, 39.25], [-3.33, 8.03, 38.61], [-1.71, 7.32, 37.76], [-5.38, 6.61, 36.89], [-2.74, 6.61, 36.28], [-4.34, 7.33, 35.42], [-4.17, 5.59, 34.53], [-3.29, 8.06, 33.97], [-1.7, 7.33, 33.1], [-5.38, 6.61, 32.23], [-2.75, 6.59, 31.65], [-4.34, 7.3, 30.75], [-4.27, 5.54, 29.92], [-3.28, 8.02, 29.27], [-1.7, 7.27, 28.4], [-5.38, 6.77, 27.72], [-6.42, 4.02, 41.02], [-7.81, 4.9, 40.09], [-7.74, 3.09, 39.25], [-6.85, 5.56, 38.61], [-5.23, 4.85, 37.76], [-8.89, 4.14, 36.89], [-6.26, 4.14, 36.28], [-7.86, 4.86, 35.42], [-7.68, 3.12, 34.53], [-6.81, 5.59, 33.97], [-5.23, 4.86, 33.09], [-8.88, 4.15, 32.19], [-6.25, 4.17, 31.58], [-7.85, 4.89, 30.68], [-7.69, 3.14, 29.84], [-6.87, 5.65, 29.16], [-5.23, 4.96, 28.32], [-9.07, 4.11, 27.45], [-4.67, 1.55, 41.02], [-6.05, 2.43, 40.09], [-5.98, 0.62, 39.25], [-5.09, 3.1, 38.61], [-3.47, 2.39, 37.76], [-7.13, 1.67, 36.89], [-4.5, 1.67, 36.28], [-6.1, 2.39, 35.42], [-5.92, 0.65, 34.53], [-5.05, 3.12, 33.97], [-3.46, 2.38, 33.09], [-7.11, 1.69, 32.21], [-4.48, 1.67, 31.59], [-6.08, 2.42, 30.71], [-5.92, 0.64, 29.88], [-5.08, 3.11, 29.15], [-3.37, 2.36, 28.48], [-7.3, 1.54, 27.53], [-4.67, 8.96, 41.02], [-6.05, 9.84, 40.09], [-5.98, 8.03, 39.25], [-8.61, 0.63, 38.61], [-3.47, 9.79, 37.76], [-7.13, 9.08, 36.89], [-4.5, 9.08, 36.28], [-6.1, 9.8, 35.42], [-5.92, 8.06, 34.53], [-8.56, 0.65, 33.97], [-3.45, 9.81, 33.08], [-7.12, 9.09, 32.25], [-4.47, 9.07, 31.63], [-6.08, 9.81, 30.8], [-5.97, 8.07, 29.97], [-8.56, 0.63, 29.32], [-3.38, 9.83, 28.45], [-6.97, 9.22, 27.48], [-8.18, 6.49, 41.02], [0.98, 7.37, 40.09], [1.05, 5.56, 39.25], [1.94, 8.03, 38.61], [-6.99, 7.32, 37.76], [-0.1, 6.61, 36.89], [-8.01, 6.61, 36.28], [0.93, 7.33, 35.42], [1.11, 5.59, 34.53], [1.98, 8.06, 33.97], [-6.98, 7.33, 33.09], [-0.11, 6.6, 32.23], [-8.02, 6.62, 31.6], [0.89, 7.29, 30.74], [1.02, 5.54, 29.86], [1.88, 7.97, 29.22], [-6.92, 7.55, 28.44], [-0.79, 5.93, 26.9], [-9.94, 1.55, 41.02], [-0.78, 2.43, 40.09], [-0.71, 0.62, 39.25], [0.18, 3.1, 38.61], [-8.75, 2.39, 37.76], [-1.86, 1.67, 36.89], [-9.77, 1.67, 36.28], [-0.83, 2.39, 35.42], [-0.65, 0.65, 34.53], [0.23, 3.12, 33.97], [-8.72, 2.41, 33.08], [-1.85, 1.66, 32.23], [-9.76, 1.7, 31.62], [-0.84, 2.4, 30.76], [-0.66, 0.62, 29.93], [0.16, 3.15, 29.25], [-8.71, 2.39, 28.48], [-1.92, 1.51, 27.57]], "relaxed_positions_A": [[-4.4, 9.42, 6.98], [-4.4, 6.3, 7.67], [-6.16, 3.51, 7.92], [-6.16, 8.17, 8.38], [-4.4, 4.4, 9.65], [-4.4, 9.16, 10.06], [-6.15, 2.49, 10.2], [-6.15, 6.25, 10.37], [-4.39, 4.48, 12.41], [-4.39, 8.24, 12.51], [-6.15, 1.61, 12.78], [-6.15, 6.35, 13.11], [-4.39, 2.58, 14.49], [-4.39, 7.17, 14.85], [-6.15, 4.47, 15.1], [-6.15, 0.93, 15.57], [-4.39, 2.91, 17.3], [-4.39, 9.25, 17.77], [-6.15, 6.55, 18.02], [-6.15, 1.26, 18.38], [-4.39, 7.37, 19.76], [-4.39, 2.24, 20.09], [-6.15, 5.48, 20.36], [-6.15, 9.24, 20.46], [-4.39, 7.51, 22.49], [-4.39, 1.36, 22.66], [-6.17, 4.57, 22.83], [-6.15, 9.38, 23.19], [-4.46, 5.6, 24.49], [-4.39, 0.33, 25.01], [-6.15, 7.47, 25.12], [-6.15, 4.29, 26.0], [-0.88, 9.42, 6.98], [-0.88, 6.3, 7.67], [-2.64, 3.51, 7.92], [-2.64, 8.17, 8.38], [-0.88, 4.4, 9.65], [-0.88, 9.16, 10.06], [-2.63, 2.49, 10.2], [-2.64, 6.25, 10.37], [-0.88, 4.48, 12.41], [-0.88, 8.24, 12.51], [-2.64, 1.61, 12.78], [-2.64, 6.35, 13.11], [-0.88, 2.58, 14.49], [-0.88, 7.17, 14.85], [-2.64, 4.47, 15.1], [-2.64, 0.93, 15.57], [-0.88, 2.91, 17.3], [-0.88, 9.25, 17.77], [-2.64, 6.55, 18.02], [-2.64, 1.26, 18.38], [-0.88, 7.37, 19.76], [-0.88, 2.24, 20.09], [-2.64, 5.48, 20.36], [-2.64, 9.24, 20.46], [-0.87, 7.49, 22.61], [-0.88, 1.39, 22.6], [-2.54, 4.58, 23.07], [-2.65, 9.35, 23.26], [-0.81, 5.68, 24.91], [-0.85, 0.4, 24.93], [-2.76, 7.4, 25.28], [-2.89, 3.96, 25.7], [2.63, 9.42, 6.98], [-7.92, 6.3, 7.67], [0.88, 3.51, 7.92], [0.88, 8.17, 8.38], [-7.91, 4.4, 9.65], [2.64, 9.16, 10.06], [0.88, 2.49, 10.2], [0.88, 6.25, 10.37], [-7.91, 4.48, 12.41], [2.64, 8.24, 12.51], [-9.67, 1.61, 12.78], [0.88, 6.35, 13.11], [-7.91, 2.58, 14.49], [-7.91, 7.17, 14.85], [0.88, 4.47, 15.1], [-9.67, 0.93, 15.57], [-7.91, 2.91, 17.3], [2.64, 9.25, 17.77], [0.88, 6.55, 18.02], [-9.67, 1.26, 18.38], [-7.91, 7.37, 19.76], [-7.91, 2.24, 20.09], [0.88, 5.48, 20.36], [0.88, 9.24, 20.46], [2.64, 7.51, 22.48], [-7.9, 1.38, 22.58], [0.81, 4.63, 23.03], [0.9, 9.37, 23.23], [-7.84, 5.63, 24.51], [-7.93, 0.3, 24.97], [1.01, 7.5, 25.3], [1.13, 3.84, 25.56], [-1.17, 4.02, 40.96], [-2.55, 4.9, 40.03], [-2.49, 3.09, 39.19], [-1.6, 5.56, 38.55], [0.02, 4.85, 37.69], [-3.64, 4.14, 36.82], [-1.0, 4.14, 36.22], [-2.6, 4.86, 35.35], [-2.43, 3.12, 34.46], [-1.55, 5.59, 33.91], [0.06, 4.86, 33.02], [-3.63, 4.14, 32.16], [-0.98, 4.14, 31.55], [-2.62, 4.86, 30.69], [-2.44, 3.08, 29.87], [-1.63, 5.59, 29.22], [-0.03, 4.82, 28.42], [-3.42, 4.18, 27.5], [0.59, 8.96, 40.96], [-0.8, 9.83, 40.03], [-0.73, 8.03, 39.19], [-3.35, 0.62, 38.55], [1.78, 9.79, 37.69], [-1.88, 9.08, 36.82], [0.76, 9.08, 36.22], [-0.85, 9.8, 35.35], [-0.67, 8.06, 34.46], [-3.31, 0.65, 33.91], [1.79, 9.8, 33.04], [-1.86, 9.09, 32.14], [0.76, 9.05, 31.55], [-0.83, 9.78, 30.65], [-0.74, 8.02, 29.79], [-3.29, 0.57, 29.17], [1.98, 9.73, 28.37], [-2.05, 9.08, 27.55], [-2.93, 6.49, 40.96], [-4.31, 7.36, 40.03], [-4.24, 5.56, 39.19], [-3.35, 8.03, 38.55], [-1.73, 7.32, 37.69], [-5.4, 6.61, 36.82], [-2.76, 6.61, 36.22], [-4.36, 7.33, 35.35], [-4.19, 5.59, 34.46], [-3.31, 8.06, 33.91], [-1.71, 7.34, 33.03], [-5.38, 6.61, 32.16], [-2.74, 6.61, 31.57], [-4.36, 7.32, 30.7], [-4.24, 5.57, 29.85], [-3.35, 8.09, 29.21], [-1.79, 7.35, 28.35], [-5.38, 6.78, 27.68], [-6.44, 4.02, 40.96], [-7.83, 4.9, 40.03], [-7.76, 3.09, 39.19], [-6.87, 5.56, 38.55], [-5.25, 4.85, 37.69], [-8.91, 4.14, 36.82], [-6.28, 4.14, 36.22], [-7.88, 4.86, 35.35], [-7.7, 3.12, 34.46], [-6.83, 5.59, 33.91], [-5.23, 4.86, 33.02], [-8.88, 4.15, 32.11], [-6.24, 4.18, 31.51], [-7.86, 4.89, 30.6], [-7.69, 3.14, 29.79], [-6.87, 5.65, 29.11], [-5.22, 4.99, 28.28], [-8.97, 4.01, 27.42], [-4.69, 1.55, 40.96], [-6.07, 2.43, 40.03], [-6.0, 0.62, 39.19], [-5.11, 3.09, 38.55], [-3.49, 2.38, 37.69], [-7.15, 1.67, 36.82], [-4.52, 1.67, 36.22], [-6.12, 2.39, 35.35], [-5.94, 0.65, 34.46], [-5.07, 3.12, 33.91], [-3.47, 2.39, 33.02], [-7.11, 1.7, 32.14], [-4.47, 1.68, 31.52], [-6.08, 2.43, 30.65], [-5.94, 0.67, 29.83], [-5.08, 3.13, 29.09], [-3.37, 2.37, 28.42], [-7.05, 1.73, 27.36], [-4.69, 8.96, 40.96], [-6.07, 9.83, 40.03], [-6.0, 8.03, 39.19], [-8.63, 0.62, 38.55], [-3.49, 9.79, 37.69], [-7.15, 9.08, 36.82], [-4.52, 9.08, 36.22], [-6.12, 9.8, 35.35], [-5.94, 8.06, 34.46], [-8.58, 0.65, 33.91], [-3.46, 9.82, 33.02], [-7.15, 9.08, 32.2], [-4.51, 9.07, 31.6], [-6.14, 9.77, 30.78], [-6.0, 8.03, 29.95], [-8.65, 0.56, 29.31], [-3.49, 9.98, 28.37], [-6.92, 9.26, 27.46], [-8.2, 6.49, 40.96], [0.96, 7.36, 40.03], [1.03, 5.56, 39.19], [1.92, 8.03, 38.55], [-7.01, 7.32, 37.69], [-0.12, 6.61, 36.82], [-8.03, 6.61, 36.22], [0.91, 7.33, 35.35], [1.09, 5.59, 34.46], [1.96, 8.06, 33.91], [-6.99, 7.32, 33.03], [-0.12, 6.6, 32.16], [-8.03, 6.62, 31.54], [0.86, 7.28, 30.69], [1.02, 5.53, 29.78], [1.85, 7.97, 29.19], [-6.95, 7.56, 28.39], [-0.74, 5.9, 26.91], [-9.96, 1.55, 40.96], [-0.8, 2.43, 40.03], [-0.73, 0.62, 39.19], [0.16, 3.09, 38.55], [-8.77, 2.38, 37.69], [-1.88, 1.67, 36.82], [-9.79, 1.67, 36.22], [-0.85, 2.39, 35.35], [-0.67, 0.65, 34.46], [0.21, 3.12, 33.91], [-8.72, 2.41, 33.02], [-1.86, 1.67, 32.17], [-9.77, 1.68, 31.59], [-0.84, 2.38, 30.71], [-0.72, 0.61, 29.9], [0.2, 3.06, 29.17], [-8.6, 2.26, 28.38], [-1.89, 1.55, 27.57]], "largest_force_eV_per_A": 0.076}, "run_times": ["structure search with the learned potential PET-MAD and D3 (240 atoms): 551 s on 16 vCPUs (AMD EPYC).", "r²SCAN+rVV10 relaxation of a slab in our DFT code, 3 runs (96 to 240 atoms): 131 to 2,476 s each on 16 vCPUs (AMD EPYC, Intel Xeon).", "r²SCAN+rVV10 single point of a slab in our DFT code (240 atoms): 485 s on 60 vCPUs (AMD EPYC).", "r²SCAN+rVV10 single point of a slab in our DFT code, 2 runs (96 to 144 atoms): 159 to 258 s each on 16 vCPUs (AMD EPYC)."]}